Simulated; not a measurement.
{"film": "hydrogenated amorphous silicon nitride (SiN:H) with 20% H", "guest": "Cu", "method": "Plane-wave PAW DFT in our DFT code, at Γ, in fixed periodic cells with one added atom of the guest. Many starts were proposed by a learned potential, and r²SCAN found every structure here, with a cutoff of 330 eV, coarse grids and a held total spin. Energies are single points at those structures, with a free spin and the program's search for lower electronic states, in r²SCAN, r²SCAN+rVV10 and PBEsol at 570 eV, and in HSE06 and DD-PBE0 at 510 eV. (The cutoffs are smooth, and the program's warnings quote their upper ends, 10% higher.) Another method may prefer another site, spin or path than r²SCAN's. DD-PBE0 is PBE0 with 1/ε∞ of exact exchange, here 0.28. A full shell with a wide gap was tested for a magnetic state only in r²SCAN. There is no spin–orbit coupling, and no thermal or zero-point term. A cell's highest filled and lowest empty Kohn–Sham levels are given where they lie at the guest, shifted for its images, which can put them outside the gap.", "cells": "The film is modelled by 5 periodic cells, with no surface, which were chosen from 12 for a low energy and a wide gap. Each was built from chosen groups, with no dangling bond, by Wooten, Winer and Weaire's bond switching on our own rough springs, at a chosen 2.5 g/cm³, so its chemistry is assumed, and a deposited film has more defects. The learned potential PET-MAD-S 1.6 then relaxed each, with or without a brief anneal, and kept whichever of 40 or more local disturbances lowered it, and r²SCAN+rVV10 relaxed it to zero stress. This record uses 4 of them. Once relaxed, the fourth has one twofold N.", "check_against_measurements": "We found no measured energy of solution or charge level to check these against. Ten ions' bonds in silica, two silicate glasses and As₂Se₃ were a mean of 3.7% from those in X-ray absorption, and mostly too long, which missed our mark of 3%. The measured ions have compensating charges nearby, which these lack, and six are in a glass of another composition.", "known_errors": "Cells scatter by a median 0.14 eV, and in 10 trials another seed's first search moved the stablest energy by a mean of 0.15 eV (each about 6% of a typical one), and at worst by 0.65 eV. In cells four times as large, 9 energies at charge +1 moved by a mean of 0.02 eV (about 1%), 16 at +2 by 0.10 eV (2%), and 10 at higher charges by 0.25 eV (5%), and at worst by 0.53 eV. About a tenth of charged sites have a potential that is centred away from the guest, and can be further off. VASP's r²SCAN, at the same structures, differed from 21 energies of solution by a mean of 0.04 eV (1.5%). A search twice as hard found a site over 0.1 eV lower for 16 of 81 charges, and ended that much higher for 3. Real films have rarer and deeper sites, and other defects, than a few small cells do, and their density may differ.", "film_alone": {"atoms_in_a_cell": {"Si": 44, "N": 62, "H": 26}, "density_g_per_cm3": 2.55, "r²SCAN_permittivity_at_Γ_as_a_median_of_three_cells": {"static": 6.71, "optical": 3.53}, "gap_at_Γ_eV": {"r²SCAN": 4.3, "r²SCAN+rVV10": 4.19, "PBEsol": 3.71, "HSE06": 5.17, "DD-PBE0": 6.19}, "flaws_summed_over_these_cells": {"N with 4 bonds": 1, "N with 2 bonds": 1}}, "definitions": "An energy of solution is that of moving one atom from its own crystal (fcc Cu, relaxed in each semilocal method on a dense mesh), or from the vacuum, to the lowest site found in a cell. Any electrons go to or from the middle of that method's gap. A real contact sets another Fermi level, and each eV higher adds the charge × 1 eV, so a negative energy needn't mean that the metal dissolves. A charge is the whole cell's, and needn't be the guest's oxidation state. Its images are corrected by Kumagai and Oba's scheme. Charges from −1 to +2 were tried. A learned potential relaxed over 100 starts in a cell, in its voids and its bonds, and at each charge r²SCAN relaxed the lowest few and some others. In cell 3 r²SCAN also started from low sites found there for Fe. In cell 1 r²SCAN also started from low sites found there for Fe. The guest replaces no atom, so a slow reaction with the film could end lower. A charge has values only if r²SCAN leaves no loose electron, hole or spin in the film in at least half of the cells, though the film's own bonds may take up or give a pair of electrons. A level under 0 or over the gap lies in a band. Two of the film's atoms count as bonded up to 0.33 Å over their covalent radii's sum, unless both are Si, Ge, B or P and they share two or more N, O or C neighbours. A bond is listed as broken or made only if their distance also changes by over 0.5 Å, and a metal's contacts with metals, Si or Ge aren't listed.", "stablest_charge_at_mid-gap": {"r²SCAN": "−1", "r²SCAN+rVV10": "−1", "PBEsol": "−1", "HSE06": "+1", "DD-PBE0": "+1"}, "its_mean_energy_of_solution_eV": {"from_its_crystal": {"r²SCAN": 1.04, "r²SCAN+rVV10": 1.02, "PBEsol": 1.24}, "from_the_free_atom": {"r²SCAN": -2.86, "r²SCAN+rVV10": -3.11, "PBEsol": -2.84, "HSE06": -1.94, "DD-PBE0": -1.99}}, "references'_moments_μB": {"the_free_atom": 1.0}, "mean_charge_levels_over_the_valence_edge_eV": {"r²SCAN": {"+2/+1": -0.07, "+1/−1": 1.89}, "r²SCAN+rVV10": {"+2/+1": -0.07, "+1/−1": 1.88}, "PBEsol": {"+2/+1": -0.23, "+1/−1": 1.74}, "HSE06": {"+2/+1": 0.38, "+1/−1": 2.62}, "DD-PBE0": {"+2/+1": 0.92, "+1/−1": 3.17}}, "methods_agree_on": {"the_stablest_charge": false, "the_sign_from_its_crystal": true, "the_sign_from_the_free_atom": true}, "by_charge": {"−1": {"mean_from_its_crystal_eV": {"r²SCAN": 1.04, "r²SCAN+rVV10": 1.02, "PBEsol": 1.24}, "mean_from_the_free_atom_eV": {"r²SCAN": -2.86, "r²SCAN+rVV10": -3.11, "PBEsol": -2.84, "HSE06": -1.87, "DD-PBE0": -1.84}, "r²SCAN_lowest_sites": {"cell 1": {"from_its_crystal_eV": 0.76, "charge_correction_in_that_eV": 0.23, "film's_bonds_changed": {"broken": {"Si–N": 1, "N–H": 1}, "made": {"Si–H": 1}}, "neighbours_Å": "N 1.83, N 1.94", "guest's_Bader_charge_e": 0.56, "cell's_moment_μB": 0, "highest_filled_level": {"over_the_film's_valence_edge_eV": 1.23, "share_on_the_guest": 0.6}, "atoms_within_3.6_Å_of_the_guest_xyz": "N -1.08 1.39 -0.49; N 0.79 -1.57 0.82; H 2.47 0.13 -0.57; N -0.49 0.06 2.64; H -1.18 -2.50 -0.44; Si 0.95 -0.96 2.47; Si 1.99 -2.07 -0.39; N -2.83 -0.48 0.48; Si -0.53 -2.75 0.85; H -0.37 -0.76 -2.81; Si -2.73 1.11 -0.31; Si -2.03 -0.65 2.07; H 1.17 -2.31 -1.59; N 1.04 2.45 1.50; N 3.00 -0.74 -0.55; Si -0.80 2.98 -0.86; N 0.87 2.99 -1.41; N -1.58 -2.31 2.19; N 2.31 0.03 2.70"}, "cell 2": {"from_its_crystal_eV": 1.72, "charge_correction_in_that_eV": 0.29, "film's_bonds_changed": {"broken": {"N–H": 1}}, "neighbours_Å": "H 1.50, N 1.87", "guest's_Bader_charge_e": 0.37, "cell's_moment_μB": 0, "highest_filled_level": {"over_the_film's_valence_edge_eV": 1.54, "share_on_the_guest": 0.69}, "atoms_within_3.6_Å_of_the_guest_xyz": "H -0.41 0.38 1.40; N 0.46 -0.49 -1.74; H 1.15 -0.23 1.90; H -0.96 1.93 0.69; H 1.59 2.29 0.25; Si 0.13 0.76 -2.85; Si 0.19 -2.19 -1.99; N -1.22 2.71 0.08; N -2.77 0.77 -0.86; H -0.41 -2.08 2.37; N 1.67 -0.65 2.70; H 3.12 -0.15 -0.89; H 0.19 -3.27 0.09; Si -2.06 2.24 -1.32; H -2.99 0.10 -1.58; H -1.96 0.00 2.85; N -1.06 2.02 -2.63; H -2.49 -2.16 1.17; H -1.28 -2.40 -2.21"}, "cell 3": {"from_its_crystal_eV": 0.29, "charge_correction_in_that_eV": 0.23, "film's_bonds_changed": {"broken": {"Si–N": 2, "N–H": 2}, "made": {"Si–N": 2, "Si–H": 1, "N–H": 1}}, "neighbours_Å": "H 1.50, N 1.90, N 2.05", "guest's_Bader_charge_e": 0.54, "cell's_moment_μB": 0, "highest_filled_level": {"over_the_film's_valence_edge_eV": 1.37, "share_on_the_guest": 0.24}, "atoms_within_3.6_Å_of_the_guest_xyz": "H 1.45 0.25 -0.27; N -1.29 1.10 0.85; N -1.67 -0.90 -0.77; H -2.09 0.01 -0.95; Si 1.48 -0.88 -1.53; N 0.29 -0.74 -2.81; Si -1.10 -1.62 -2.20; H 1.49 -2.29 -1.23; Si -1.64 2.59 0.26; Si -2.59 -1.65 0.51; H 0.36 -3.03 0.72; H 2.65 0.35 1.76; Si -2.48 0.68 1.96; N -2.37 -0.98 2.05; N -0.72 3.15 -1.12; H 0.22 3.45 -0.89"}, "cell 4": {"from_its_crystal_eV": 1.39, "charge_correction_in_that_eV": 0.23, "film's_bonds_changed": {"broken": {"Si–N": 1, "N–H": 1}, "made": {"Si–H": 1}}, "neighbours_Å": "N 1.86, N 1.87", "guest's_Bader_charge_e": 0.55, "cell's_moment_μB": 0, "highest_filled_level": {"over_the_film's_valence_edge_eV": 1.49, "share_on_the_guest": 0.61}, "atoms_within_3.6_Å_of_the_guest_xyz": "N -0.32 1.82 -0.20; N 0.81 -1.68 0.03; H -2.15 0.17 -1.57; Si 1.21 2.39 -0.70; H -1.49 -2.29 -0.54; N 2.50 1.32 0.05; Si -0.12 -2.72 -0.93; N 1.02 0.01 -2.78; Si 2.17 -1.81 1.02; Si 2.37 1.09 1.78; Si -1.69 2.65 0.30; Si -0.53 -0.70 -3.06; N 2.24 -0.57 2.21; N -1.99 0.07 -2.56; H 1.27 1.89 2.35"}}}, "0": {"mean_from_its_crystal_eV": {"r²SCAN": 1.82, "r²SCAN+rVV10": 1.75, "PBEsol": 1.92}, "mean_from_the_free_atom_eV": {"r²SCAN": -2.07, "r²SCAN+rVV10": -2.39, "PBEsol": -2.15, "HSE06": -1.19, "DD-PBE0": -1.18}, "r²SCAN_lowest_sites": {"cell 1": {"from_its_crystal_eV": 1.98, "film's_bonds_changed": {"broken": {"Si–N": 1, "N–H": 1}, "made": {"Si–H": 1}}, "neighbours_Å": "N 1.82, N 2.02, N 2.15, N 2.57", "guest's_Bader_charge_e": 0.87, "cell's_moment_μB": 1.0, "guest's_Hirshfeld_moment_μB": 0.44, "lowest_empty_level": {"over_the_film's_valence_edge_eV": 0.76, "share_on_the_guest": 0.42}, "atoms_within_3.6_Å_of_the_guest_xyz": "N -1.08 1.12 -0.94; N 0.81 -1.82 0.37; N -0.46 -0.22 2.09; N 1.04 2.13 0.99; Si 1.00 -1.29 2.04; H 2.50 -0.15 -1.18; Si -2.06 -0.97 1.60; N -2.82 -0.76 -0.01; Si -2.75 0.83 -0.79; Si -0.52 -3.02 0.38; H -1.16 -2.73 -0.91; Si -0.79 2.74 -1.36; Si 2.00 -2.34 -0.86; N 2.33 -0.25 2.24; N 3.01 -1.02 -1.07; H -2.64 1.81 1.10; Si 2.04 1.46 2.30; N 0.88 2.69 -1.90; Si 1.81 2.87 -0.42; H 1.13 -2.56 -2.03; H -0.38 -1.05 -3.30; N -1.56 -2.60 1.72; Si -0.59 1.09 3.29; Si -0.34 3.22 1.49"}, "cell 2": {"from_its_crystal_eV": 2.27, "film's_bonds_changed": {"broken": {"Si–N": 1}, "made": {"Si–N": 1}}, "neighbours_Å": "H 1.77, N 2.09, N 2.10, Si 2.28, N 2.48", "guest's_Bader_charge_e": 0.41, "cell's_moment_μB": 1.0, "guest's_Hirshfeld_moment_μB": 0.31, "highest_filled_level": {"over_the_film's_valence_edge_eV": 2.0, "share_on_the_guest": 0.3}, "lowest_empty_level": {"over_the_film's_valence_edge_eV": 2.94, "share_on_the_guest": 0.31}, "atoms_within_3.6_Å_of_the_guest_xyz": "H 0.05 -0.45 1.71; N 1.53 1.38 0.35; N -0.06 -2.00 -0.63; Si 0.28 0.94 -2.06; H -1.19 0.96 1.76; N -2.46 0.28 0.23; Si -0.47 -1.51 -2.27; Si 1.55 -2.34 -0.04; Si 0.59 2.34 1.48; Si 1.24 -0.93 2.47; N -0.69 1.63 2.33; Si 2.94 0.34 0.50; Si -2.51 0.71 -1.52; N -2.07 -0.84 -2.13; N 2.83 -1.20 -0.31; N -1.27 1.70 -2.28; H -2.83 1.04 0.80; N 0.47 -0.37 -3.13; N 1.73 1.82 -2.10; N 1.40 -2.49 1.67; N 0.12 3.37 0.19; Si 1.75 2.93 -0.71; N -2.03 -2.60 1.12; N 2.63 0.14 2.29; Si -3.15 -1.26 0.84; Si -1.22 -3.34 -0.23"}, "cell 3": {"from_its_crystal_eV": 1.06, "film's_bonds_changed": {"broken": {"Si–N": 2, "N–H": 2}, "made": {"Si–N": 2, "Si–H": 1, "N–H": 1}}, "neighbours_Å": "H 1.55, N 1.81, N 2.00", "guest's_Bader_charge_e": 0.75, "cell's_moment_μB": 1.0, "guest's_Hirshfeld_moment_μB": 0.29, "lowest_empty_level": {"over_the_film's_valence_edge_eV": 1.2, "share_on_the_guest": 0.28}, "atoms_within_3.6_Å_of_the_guest_xyz": "H 1.49 -0.11 -0.39; N -1.18 1.08 0.84; N -1.59 -0.89 -0.83; H -2.12 -0.07 -1.12; Si 1.62 -1.02 -1.70; Si -1.01 -1.67 -2.28; N 0.38 -0.80 -2.88; Si -1.59 2.56 0.13; Si -2.52 -1.72 0.43; N -2.27 -1.04 1.96; H 1.58 -2.41 -1.34; H 2.72 0.28 1.63; H 0.46 -3.09 0.63; Si -2.46 0.60 1.94; N -0.65 3.07 -1.23; H 0.29 3.40 -0.99; N 0.02 -0.55 3.51"}, "cell 4": {"from_its_crystal_eV": 1.99, "film's_bonds_changed": {"broken": {"N–H": 1}}, "neighbours_Å": "H 1.53, N 1.91, N 1.93", "guest's_Bader_charge_e": 0.74, "cell's_moment_μB": 1.0, "guest's_Hirshfeld_moment_μB": 0.49, "highest_filled_level": {"over_the_film's_valence_edge_eV": 1.13, "share_on_the_guest": 0.33}, "lowest_empty_level": {"over_the_film's_valence_edge_eV": 2.48, "share_on_the_guest": 0.44}, "atoms_within_3.6_Å_of_the_guest_xyz": "H -1.37 -0.68 0.04; N 1.08 -1.57 -0.03; N -0.12 1.92 -0.18; H -2.01 0.17 -1.57; Si 1.39 2.49 -0.72; N 2.65 1.42 0.04; N 1.19 0.15 -2.77; Si 2.40 -1.64 1.07; Si -0.36 -0.59 -3.06; Si 0.96 -2.73 -1.24; N -1.82 0.16 -2.57; Si -1.48 2.80 0.29; N 2.41 -0.39 2.22; Si 2.56 1.27 1.78; H 1.45 2.07 2.34; N 0.07 -2.27 -2.70"}}}, "+1": {"mean_from_its_crystal_eV": {"r²SCAN": 1.57, "r²SCAN+rVV10": 1.45, "PBEsol": 1.47}, "mean_from_the_free_atom_eV": {"r²SCAN": -2.33, "r²SCAN+rVV10": -2.68, "PBEsol": -2.6, "HSE06": -1.94, "DD-PBE0": -1.99}, "r²SCAN_lowest_sites": {"cell 1": {"from_its_crystal_eV": 1.74, "charge_correction_in_that_eV": 0.23, "film's_bonds_changed": "none", "neighbours_Å": "N 1.97, N 2.00, N 2.27", "guest's_Bader_charge_e": 0.61, "cell's_moment_μB": 0, "highest_filled_level": {"over_the_film's_valence_edge_eV": 0.48, "share_on_the_guest": 0.72}, "atoms_within_3.6_Å_of_the_guest_xyz": "N 1.76 0.53 -0.72; N -1.71 -0.11 1.03; N -0.48 -2.04 -0.87; H 2.33 0.47 0.13; H -2.29 -0.87 0.68; H -1.39 -2.28 -0.50; N -1.07 2.44 1.08; Si -2.39 1.49 0.61; N -1.44 0.03 -2.53; Si -0.58 -1.46 -2.50; Si 2.28 -0.95 -1.74; H 1.21 -1.23 2.57; Si 1.82 2.20 -1.42; Si -1.51 -0.49 2.79; Si 0.74 -3.19 -0.47; N 2.23 -2.42 -0.83; N 1.07 -1.24 -3.05; N -2.83 1.78 -1.06; Si -0.43 1.20 -3.34"}, "cell 2": {"from_its_crystal_eV": 1.53, "charge_correction_in_that_eV": 0.25, "film's_bonds_changed": "none", "neighbours_Å": "H 1.81, N 2.04, N 2.05, N 2.10", "guest's_Bader_charge_e": 0.61, "cell's_moment_μB": 0, "highest_filled_level": {"over_the_film's_valence_edge_eV": 0.55, "share_on_the_guest": 0.73}, "atoms_within_3.6_Å_of_the_guest_xyz": "H 0.87 1.04 -1.20; N 1.02 1.09 1.38; N -0.73 -1.65 -0.98; N -1.63 1.17 -0.64; H 1.75 0.44 1.67; H -0.03 -2.37 -0.77; H -1.22 1.93 -1.20; Si -0.17 1.35 2.65; Si 1.63 0.88 -2.45; Si -2.33 1.85 0.81; Si -0.61 -1.30 -2.75; N -0.66 -0.24 3.04; H 2.58 -1.96 0.04; Si -2.35 -2.23 -0.36; Si -2.73 0.37 -1.75; Si 1.79 2.62 0.99; H 0.29 -2.70 1.94; N 0.90 -0.55 -3.20; Si -2.21 -0.81 2.41; N -1.20 2.53 1.88; N -3.01 0.46 1.56; N -2.31 -2.31 1.38"}, "cell 3": {"from_its_crystal_eV": 1.7, "charge_correction_in_that_eV": 0.25, "film's_bonds_changed": "none", "neighbours_Å": "N 1.87, N 1.89", "guest's_Bader_charge_e": 0.58, "cell's_moment_μB": 0, "highest_filled_level": {"over_the_film's_valence_edge_eV": -0.35, "share_on_the_guest": 0.6}, "atoms_within_3.6_Å_of_the_guest_xyz": "N -0.41 1.77 -0.46; N -0.08 -1.61 0.98; H -1.40 1.73 -0.71; H -0.60 -2.28 0.41; N 1.96 -1.72 -0.55; Si 1.58 -2.06 1.10; Si -0.44 2.51 1.22; H -2.51 -0.61 1.25; N 2.92 0.71 0.18; Si -0.86 -1.58 2.53; H -1.97 -0.79 -2.29; H -3.01 0.86 0.07; Si 0.39 2.69 -1.76; N 2.15 -0.99 2.31; Si 3.12 -0.53 -1.10; H 1.88 -2.52 -1.17; N -1.25 1.76 2.59; N 1.28 2.70 1.60; N -2.41 -1.24 2.04; H -2.09 -2.65 -0.56; Si 2.47 2.40 0.26"}, "cell 4": {"from_its_crystal_eV": 1.3, "charge_correction_in_that_eV": 0.23, "film's_bonds_changed": "none", "neighbours_Å": "N 1.86, N 1.94", "guest's_Bader_charge_e": 0.58, "cell's_moment_μB": 0, "highest_filled_level": {"over_the_film's_valence_edge_eV": -0.06, "share_on_the_guest": 0.64}, "atoms_within_3.6_Å_of_the_guest_xyz": "N 0.82 -1.67 0.02; N -0.39 1.86 -0.43; H -0.76 1.64 -1.36; H -2.25 -0.04 -1.58; N 2.51 1.38 0.04; Si 1.32 2.45 -0.76; Si 2.19 -1.69 1.07; N 1.04 0.10 -2.78; Si 0.78 -2.79 -1.24; N 2.23 -0.43 2.21; Si -0.50 -0.66 -3.07; N -1.96 0.11 -2.54; Si 2.40 1.22 1.78; Si -1.74 2.80 0.29; H 1.28 2.04 2.28; N -0.09 -2.33 -2.71"}}}, "+2": {"mean_from_its_crystal_eV": {"r²SCAN": 3.78, "r²SCAN+rVV10": 3.62, "PBEsol": 3.56}, "mean_from_the_free_atom_eV": {"r²SCAN": -0.12, "r²SCAN+rVV10": -0.52, "PBEsol": -0.52, "HSE06": 0.26, "DD-PBE0": 0.19}, "r²SCAN_lowest_sites": {"cell 1": {"from_its_crystal_eV": 4.04, "charge_correction_in_that_eV": 0.97, "film's_bonds_changed": "none", "neighbours_Å": "N 1.95, N 2.00, N 2.13, N 2.59", "guest's_Bader_charge_e": 0.96, "cell's_moment_μB": 1.0, "guest's_Hirshfeld_moment_μB": 0.52, "lowest_empty_level": {"over_the_film's_valence_edge_eV": -0.68, "share_on_the_guest": 0.52}, "atoms_within_3.6_Å_of_the_guest_xyz": "N -1.65 -0.18 1.01; N 1.80 0.47 -0.74; N -0.28 -1.95 -0.81; H 2.36 0.41 0.12; H -2.25 -0.94 0.68; H -1.20 -2.21 -0.45; N -0.84 2.25 0.96; Si -2.31 1.45 0.58; N -1.30 0.00 -2.53; Si -0.44 -1.49 -2.52; H 1.34 -1.29 2.54; Si 2.41 -1.01 -1.78; Si -1.40 -0.55 2.80; Si 1.95 2.17 -1.47; Si 0.89 -3.23 -0.46; N -2.72 1.74 -1.08; N 2.37 -2.46 -0.84; Si -0.32 2.25 2.70; N -0.36 0.67 3.46; N 1.20 -1.30 -3.08; Si -0.31 1.16 -3.38"}, "cell 2": {"from_its_crystal_eV": 3.96, "charge_correction_in_that_eV": 0.96, "film's_bonds_changed": "none", "neighbours_Å": "H 1.85, N 2.00, N 2.01, N 2.04", "guest's_Bader_charge_e": 0.9, "cell's_moment_μB": 1.0, "guest's_Hirshfeld_moment_μB": 0.48, "lowest_empty_level": {"over_the_film's_valence_edge_eV": -0.78, "share_on_the_guest": 0.45}, "atoms_within_3.6_Å_of_the_guest_xyz": "H 0.95 1.02 -1.22; N -0.69 -1.59 -0.99; N 1.01 1.12 1.33; N -1.56 1.15 -0.64; H 1.75 0.47 1.61; H 0.01 -2.32 -0.78; H -1.11 1.89 -1.19; Si -0.15 1.38 2.65; N -0.61 -0.24 2.99; Si -2.31 1.88 0.82; Si -0.57 -1.27 -2.80; Si 1.69 0.90 -2.49; H 2.60 -1.93 0.03; Si -2.34 -2.22 -0.37; Si -2.70 0.36 -1.76; H 0.35 -2.70 1.93; Si -2.19 -0.80 2.40; Si 1.81 2.65 0.95; N -1.17 2.56 1.87; N -2.98 0.47 1.54; N 0.94 -0.52 -3.23; N -2.27 -2.29 1.36"}, "cell 3": {"from_its_crystal_eV": 3.71, "charge_correction_in_that_eV": 0.94, "film's_bonds_changed": "none", "neighbours_Å": "H 1.58, N 1.98, N 2.00, H 2.05, N 2.08", "guest's_Bader_charge_e": 0.94, "cell's_moment_μB": 1.0, "guest's_Hirshfeld_moment_μB": 0.51, "lowest_empty_level": {"over_the_film's_valence_edge_eV": 0.05, "share_on_the_guest": 0.49}, "atoms_within_3.6_Å_of_the_guest_xyz": "H -0.37 -0.26 1.51; N -0.24 0.39 -1.93; N 1.75 0.90 0.38; H 0.31 -2.01 -0.29; N -1.92 -0.80 -0.08; H 1.54 1.41 1.25; H 0.59 0.18 -2.47; Si -1.11 -2.19 -0.78; H -2.26 -0.99 0.86; N -1.83 1.95 -0.53; Si -0.65 2.04 -1.81; Si 0.30 -0.99 2.62; Si 2.86 -0.41 0.89; Si -2.91 0.57 -0.74; N -1.35 1.78 2.20; Si 2.14 2.24 -0.80; N 2.00 -1.09 2.28; N 2.94 -1.12 -0.70; N -1.20 -1.95 -2.45; Si -1.58 -0.37 -2.95; Si -1.51 2.90 0.93; N 0.71 2.99 -1.49; H -2.23 1.34 2.45; H 0.73 -3.39 0.95"}, "cell 4": {"from_its_crystal_eV": 3.43, "charge_correction_in_that_eV": 0.88, "film's_bonds_changed": "none", "neighbours_Å": "H 1.66, N 2.04, N 2.08, N 2.15, N 2.39", "guest's_Bader_charge_e": 0.9, "cell's_moment_μB": 1.0, "guest's_Hirshfeld_moment_μB": 0.48, "lowest_empty_level": {"over_the_film's_valence_edge_eV": -0.08, "share_on_the_guest": 0.46}, "atoms_within_3.6_Å_of_the_guest_xyz": "H 0.32 -0.46 -1.56; N 0.93 1.82 -0.08; N 0.19 0.57 1.99; N 0.42 -1.93 0.84; N -1.96 -1.19 0.67; Si 0.49 -1.10 2.36; Si 1.61 1.53 1.52; H 1.32 -2.34 0.63; H -2.68 -1.08 -0.04; Si -1.10 -2.67 0.44; Si 1.75 -0.90 -2.17; Si -0.23 3.09 0.30; H -1.35 2.68 1.12; N 2.97 0.05 -1.49; Si 1.13 2.81 -1.70; Si -1.13 1.24 3.06; Si 3.54 -0.31 0.06; N -1.28 -3.09 -1.26; N 3.22 0.95 1.25"}}}}, "doubts": ["Some of these results are doubtful; see the notes after them."], "notes_on_the_results": {"doubts": ["No lower charge than the stablest was tried.", "At charge −1 in cell 4, the guest binds to or undoes a flaw of the cell's own (N with 2 bonds, N with 4 bonds), which may hold some of the charge, and may be rarer in a real film.", "At charge 0 in cell 2, the film ends 0.31 eV lower in r²SCAN once the guest is taken out again, and that gain isn't counted.", "At charge 0 in cell 4, the guest binds to or undoes a flaw of the cell's own (N with 2 bonds), which may hold some of the charge, and may be rarer in a real film.", "At charge +1 in cell 2, the film ends 0.28 eV lower in r²SCAN once the guest is taken out again, and that gain isn't counted.", "At charge +1 in cell 4, the guest binds to or undoes a flaw of the cell's own (N with 2 bonds), which may hold some of the charge, and may be rarer in a real film.", "At charge +2 in cell 2, the film ends 0.28 eV lower in r²SCAN once the guest is taken out again, and that gain isn't counted.", "At charge +2 in cell 4, the guest binds to or undoes a flaw of the cell's own (N with 2 bonds), which may hold some of the charge, and may be rarer in a real film."]}, "run_times": ["the guest's starting places, by geometry alone, 4 runs: 14 to 16 s each on 4 vCPUs (AMD EPYC).", "relaxations with a learned potential, and not DFT, 32 runs (133 atoms): 5 to 32 s each on one shared H100.", "relaxations at each charge, in r²SCAN at the searches' cutoff, in our DFT code, 4 runs (133 atoms): 76 to 94 s each on one H200.", "relaxations at each charge, in r²SCAN at the searches' cutoff, in our DFT code, 10 runs (133 atoms): 35 to 362 s each on 4 vCPUs (AMD EPYC, AMD EPYC 9755).", "relaxations of the film with the guest taken out, in r²SCAN at the searches' cutoff, in our DFT code, 8 runs (132 atoms): 194 to 569 s each on 4 vCPUs (AMD EPYC, AMD EPYC 9755).", "single points in r²SCAN, with the search for lower states, in our DFT code, 8 runs (132 atoms): 42 to 306 s each on 8 vCPUs (AMD EPYC, AMD EPYC 9755).", "single points in r²SCAN, then r²SCAN+rVV10, then PBEsol, with the search for lower states, in our DFT code, 20 runs (132 to 133 atoms): 40 to 295 s each on 8 vCPUs (AMD EPYC, AMD EPYC 9755).", "single points in HSE06, then DD-PBE0, with the search for lower states, in our DFT code, 16 runs (132 to 133 atoms): 13 to 32 s each on one H200.", "single points in HSE06, then DD-PBE0, with the search for lower states, in our DFT code, 4 runs (133 atoms): 14 to 28 s each on one H100.", "the free atom in r²SCAN, in our DFT code (1 atoms): 21 s on 8 vCPUs (AMD EPYC).", "the free atom in r²SCAN+rVV10, in our DFT code (1 atoms): 31 s on 8 vCPUs (AMD EPYC).", "the free atom in PBEsol, in our DFT code (1 atoms): 10 s on 8 vCPUs (AMD EPYC).", "the free atom in HSE06, in our DFT code (1 atoms): 35 s on 8 vCPUs (AMD EPYC).", "the free atom in DD-PBE0, in our DFT code (1 atoms): 36 s on 8 vCPUs (AMD EPYC).", "the guest's own crystal, relaxed in r²SCAN, in our DFT code (1 atoms): 8 s on 8 vCPUs (AMD EPYC).", "the guest's own crystal, relaxed in r²SCAN+rVV10, in our DFT code (1 atoms): 10 s on 8 vCPUs (AMD EPYC).", "the guest's own crystal, relaxed in PBEsol, in our DFT code (1 atoms): 7 s on 8 vCPUs (AMD EPYC)."]}